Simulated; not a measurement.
{"formula": "V2IrB2", "space_group": "Pnnm", "property": "dilute substitutional solute", "of": {"solute": "Mg"}, "method": {"name": "r²SCAN supercell, relaxed in a fixed cell and corrected for its strain", "program": "dft", "known_error": "In pure non-magnetic metals, plain r²SCAN missed 22 measured heats of solution by 0.13 eV on average and up to 0.5, 32 changes of volume by 0.6 Å³ and up to 3.8, with transition metals' the worst, and 18 bindings with a vacancy by 0.07 eV and up to 0.2, and all three heats at saturation were 0.3 to 0.7 eV too high; no compound was checked."}, "notes": ["One atom of Mg took the place of one of V or Ir or B in a supercell of 80 atoms that repeats every 9.4 Å, and the atoms were relaxed in the fixed cell. Each of five unlike sites was calculated.", "An element's sites are numbered in the order in which the structure lists them.", "The values leave out spin–orbit coupling."], "values": {"replaces": "V", "site": ["V", "4g", 0.3153, 0.8677, 0], "heat_of_solution_from_its_element_eV": 0.34, "chemical_potential_of_the_replaced_atom_for_that_heat_from_its_element_eV": -1.17, "heat_of_solution_at_saturation_eV": 1.08, "change_of_volume_Å3_per_solute_atom": 3.1}, "structure": {"cell": {"a": 7.134, "b": 9.226, "c": 3.074}, "sites": [["V", "4g", 0.0737, 0.1397, 0], ["V", "4g", 0.3153, 0.8677, 0], ["Ir", "4g", 0.1274, 0.6043, 0], ["B", "4g", 0.3755, 0.2678, 0], ["B", "4g", 0.3854, 0.4604, 0]], "relaxed_in": "r²SCAN", "starting_structure": "a calculated one from the Materials Project"}, "ground_state": {"method": "r²SCAN", "program": "dft", "energy_above_hull_meV_per_atom": 50, "magnetic_order": "none"}, "notes_on_the_results": {"notes": ["Its heat of solution on V2 is 0.34 eV, counted from hcp Mg (space group P6_3/mmc). By these energies the host lies above a mixture of other phases, and so can't grow in equilibrium. The conditions that those would set stand in for its growth, with a chemical potential, counted from the element at 0 K, of −1.17 eV for V. The heat would be 0.73 eV on V1, 1.12 eV on Ir, 3.98 eV on B1 and 4.87 eV on B2. At saturation the heat on V2 is 1.08 eV, with chemical potentials, counted from the elements at 0 K, of −0.74 eV for Mg and −1.17 eV for V, in equilibrium with solid VIr₃ from the Materials Project, solid V₃B₄ from our own calculations, solid VB from the Materials Project and solid Mg₂Ir₂B (structure by analogy). That heat depends on how stable solid V₃B₄ and solid Mg₂Ir₂B really are, for which only a predicted structure was used. The higher the heat at saturation, the less dissolves. The host lies 50 meV per atom above its competing phases of other formulas, and is taken as level with them for the chemical potentials, which is a convention: setting them by the host and some of those phases could move a heat by many times that much.", "With the Mg on V2, relaxing moves the nearest atoms: 5 B by under 0.01 Å on average. The Mg ends 0.25 Å off the site, and as nearest neighbours has 5 B at 2.37 to 2.49 Å, 4 Ir at 2.66 to 2.69 Å and 2 V at 2.82 Å. By the cell's stress and the host's bulk modulus, each atom of Mg would swell the crystal by 3.1 Å³, or 31% of a mean atom's volume. The solute is set against the supercell relaxed without it, which lies 0.04 eV under the undistorted crystal. This state has no moments, and no run started with one on the solute.", "On V1 the Mg would change the volume by +2.7 Å³, and has 7 B at 2.32 to 2.42 Å, 3 Ir at 2.63 to 2.72 Å and 2 V at 2.74 Å. On Ir it would change the volume by +1.5 Å³, and has 3 B at 2.26 to 2.33 Å, 1 Ir at 2.59 Å and 6 V at 2.71 Å. On B1 it would change the volume by +11.7 Å³, and has 1 B at 2.15 Å, 2 Ir at 2.33 Å and 6 V at 2.42 to 2.53 Å. On B2 it would change the volume by +11.6 Å³, and has 2 B at 2.11 to 2.14 Å, 1 Ir at 2.35 Å and 6 V at 2.37 to 2.44 Å.", "No site between the atoms was calculated. Each cell was relaxed again after the Mg had been pushed 0.3 Å off its place, so that no symmetry could hold it. That lowered the cell's energy by 0.07 eV for the lone Mg on V1 and 0.02 eV for the lone Mg on B2, and the results above are for those forms. A lower form may still have been missed. Zero-point motion and the entropy of vibrations are left out."]}, "run_times": {"this_property": ["Choice of a supercell: 3 s on 16 vCPUs (AMD EPYC).", "r²SCAN single point, 24 runs: from 18 s (20 atoms, 768 k-points) to 11 min (80 atoms, 192 k-points) on 16 vCPUs (Intel Xeon), summing to 98 min.", "r²SCAN relaxation in a fixed cell, 17 runs (80 atoms, 3×3×3 k-mesh): from 61 s (5 steps) to 4.0 min (10 steps) on 16 vCPUs, summing to 40 min.", "Together these used 37 vCPU-hours.", "Its runs, timed or not, include those on the perfect crystal, but not any shared ones behind its elements' energies and its competing phases."]}}